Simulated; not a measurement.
{"formula": "W3Mo5", "space_group": "Cmmm", "property": "relaxed structure and formation energy", "method": {"name": "r²SCAN", "program": "dft", "known_error": "On alloys and other crystals with few anions or none in our tests, it missed measured formation enthalpies by 0.05 eV per atom and volumes by 1.5% on average. Its competing phases and elements may have used one too. Put on one zero, their energies agreed within 0.13 meV per atom in nine of ten, but about one magnetic run in fifty ended in another state."}, "notes": ["A learned potential took the relaxation's first steps, and DFT finished it. No distortion of lower symmetry was looked for, except any that an order of spins or orbitals brings, so the crystal may be unstable against one.", "The values with spin–orbit coupling rest on a further run, with no atom moved. All the others leave it out.", "The hull is built from a list of measured and predicted phases of these elements, in the same method. Most of those were relaxed by a learned potential and then loosely by DFT, which in a few left the potential's cell as it was.", "In our tests the cohesive energies of 22 transition metals missed by 0.4 eV per atom on average, and a compound carries its elements' errors in proportion.", "The states at the Fermi level are averaged over about 0.1 eV.", "A label such as W1 counts that element's sites, in the structure's order.", "The formation energy is relative to bcc W and bcc Mo."], "values": {"formation_energy_eV_per_atom": -0.004, "energy_above_hull_meV_per_atom": 2, "cohesive_energy_eV_per_atom": 6.51, "band_gap_eV": 0.0, "states_at_fermi_level_per_eV_per_atom": 0.46, "unenhanced_sommerfeld_coefficient_mJ_per_K2_per_mol_of_atoms": 1.09, "density_g_per_cm3": 13.6, "volume_Å3_per_atom": 15.74, "magnetic_order": "none", "formation_energy_with_spin_orbit_eV_per_atom": 0.002, "band_gap_with_spin_orbit_eV": 0.0, "states_at_fermi_level_with_spin_orbit_per_eV_per_atom": 0.46, "dimensions_of_bonding": 3, "is_polar": false, "nearest_neighbours_Å": {"Mo–Mo": 2.73, "W–Mo": 2.73}, "neighbours": {"W1": "10 Mo (4 at 2.73, 4 at 2.74 and 2 at 3.16 Å) and 4 W at 3.15 Å", "W2": "10 Mo (6 at 2.73, 2 at 2.74 and 2 at 3.16 Å) and 4 W (2 at 3.15 and 2 at 3.16 Å)", "Mo1": "8 Mo at 2.73 Å and 6 W at 3.16 Å", "Mo2": "6 W at 2.73 Å and 8 Mo (2 at 2.73 and 6 at 3.16 Å)", "Mo3": "6 W (2 at 2.73 and 4 at 2.74 Å) and 8 Mo (2 at 2.73, 1 at 3.15 and 5 at 3.16 Å)"}, "lowest_mixture_of_other_formulas": [{"formula": "WMo", "space_group": "Pm-3m", "share_of_atoms": 0.75, "formation_energy_eV_per_atom": -0.008, "structure_is_from": "OQMD"}, {"formula": "Mo", "share_of_atoms": 0.25}], "energy_above_that_mixture_meV_per_atom": 2}, "structure": {"cell": {"a": 6.311, "b": 8.935, "c": 4.467}, "sites": [["W", "2a", 0, 0, 0], ["W", "4j", 0, 0.2493, 0.5], ["Mo", "2b", 0.5, 0, 0], ["Mo", "4e", 0.25, 0.25, 0], ["Mo", "4h", 0.2503, 0, 0.5]], "relaxed_in": "r²SCAN", "before_relaxation": {"source": "a calculated one from the Alexandria database", "space_group": "Cmmm", "cell": {"a": 6.353, "b": 8.954, "c": 4.488}, "sites": [["W", "2a", 0, 0, 0], ["W", "4j", 0, 0.2494, 0.5], ["Mo", "2b", 0.5, 0, 0], ["Mo", "4e", 0.25, 0.25, 0], ["Mo", "4h", 0.2502, 0, 0.5]]}}, "notes_on_the_results": {"notes": ["Another structure of this formula, one from Alexandria in space group Pmm2, lies 5 meV per atom above the crystal, which counts as a tie, and has nearly the same volume.", "No lower state came from starting with parallel spins."]}, "run_times": {"relaxation_and_ground_state": ["The learned potential PET-MAD, first guess at the structure, which DFT may not use (8 atoms): 17 s on 4 vCPUs (AMD EPYC).", "r²SCAN single point, 5 runs (8 atoms): from 7 s (240 k-points, light settings) to 16 s (240 k-points, spin-polarised, light settings) on 4 vCPUs (AMD EPYC), summing to 61 s.", "r²SCAN relaxation, 2 runs (8 atoms): 9 s (288 k-points, 6 steps) and 9 s (672 k-points, 5 steps) on 16 vCPUs (AMD EPYC).", "r²SCAN single point with band energies (8 atoms, 441 k-points, bands at 283 k-points): 9 s on 16 vCPUs (AMD EPYC).", "r²SCAN single point with density of states (8 atoms, 216 k-points, 1,728-point k-mesh for the density of states): 9 s on 16 vCPUs (AMD EPYC).", "r²SCAN+SOC single point with density of states (8 atoms, 216 k-points, 1,728-point k-mesh for the density of states): 28 s on 16 vCPUs (AMD EPYC).", "Together these used 22 vCPU-minutes."]}}